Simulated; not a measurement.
{"formula": "C15H10F5NO", "space_group": "Cc", "property": "electric field gradients and quadrupole couplings", "method": {"name": "r²SCAN+rVV10", "program": "dft", "known_error": "In our tests on 74 crystals, 83 quadrupole couplings of various elements lay typically 10% from the measured ones, and within 25% four times in five, though small ones can be far off."}, "notes": ["The gradients are for atoms at rest. Vzz is the tensor's principal value of largest size. A coupling is the size of eQVzz/h, for the isotope's tabulated quadrupole moment Q (Stone, IAEA, INDC(NDS)-0833, 2021). A site's number counts its element's sites in the structure's order.", "Our tests had no ²H, and no ¹⁴N in a molecule. Where water or a CH₃, NH₃ or NH₄ group turns, a measured coupling is an average, and can be far smaller.", "The remaining notes are on the crystal's structure and ground state.", "In a crystal of molecules, the gap in r²SCAN+rVV10 was typically 35 to 45% narrower than by G₀W₀ in our tests."], "values": {"sites": {"C1": {"Vzz_1e21_V_per_m2": 2.89, "asymmetry": 0.26}, "C2": {"Vzz_1e21_V_per_m2": 0.86, "asymmetry": 0.24}, "C3": {"Vzz_1e21_V_per_m2": 2.76, "asymmetry": 0.32}, "C4": {"Vzz_1e21_V_per_m2": -2.57, "asymmetry": 0.67}, "C5": {"Vzz_1e21_V_per_m2": 4.25, "asymmetry": 0.35}, "C6": {"Vzz_1e21_V_per_m2": 4.08, "asymmetry": 0.57}, "C7": {"Vzz_1e21_V_per_m2": 2.34, "asymmetry": 0.32}, "C8": {"Vzz_1e21_V_per_m2": 2.9, "asymmetry": 0.27}, "C9": {"Vzz_1e21_V_per_m2": 0.87, "asymmetry": 0.25}, "C10": {"Vzz_1e21_V_per_m2": 3.97, "asymmetry": 0.63}, "C11": {"Vzz_1e21_V_per_m2": 4.08, "asymmetry": 0.43}, "C12": {"Vzz_1e21_V_per_m2": 2.99, "asymmetry": 0.16}, "C13": {"Vzz_1e21_V_per_m2": 2.47, "asymmetry": 0.23}, "C14": {"Vzz_1e21_V_per_m2": 0.68, "asymmetry": 0.39}, "C15": {"Vzz_1e21_V_per_m2": 3.88, "asymmetry": 0.71}, "H1": {"Vzz_1e21_V_per_m2": 2.78, "asymmetry": 0.02, "isotope": "2H", "quadrupole_coupling_size_MHz": 0.192, "highest_NQR_line_MHz": 0.145}, "H2": {"Vzz_1e21_V_per_m2": 2.8, "asymmetry": 0.04, "isotope": "2H", "quadrupole_coupling_size_MHz": 0.193, "highest_NQR_line_MHz": 0.147}, "H3": {"Vzz_1e21_V_per_m2": 3.1, "asymmetry": 0.21, "isotope": "2H", "quadrupole_coupling_size_MHz": 0.214, "highest_NQR_line_MHz": 0.172}, "H4": {"Vzz_1e21_V_per_m2": 2.84, "asymmetry": 0.05, "isotope": "2H", "quadrupole_coupling_size_MHz": 0.196, "highest_NQR_line_MHz": 0.149}, "H5": {"Vzz_1e21_V_per_m2": 2.81, "asymmetry": 0.03, "isotope": "2H", "quadrupole_coupling_size_MHz": 0.194, "highest_NQR_line_MHz": 0.147}, "H6": {"Vzz_1e21_V_per_m2": 2.74, "asymmetry": 0.04, "isotope": "2H", "quadrupole_coupling_size_MHz": 0.189, "highest_NQR_line_MHz": 0.144}, "H7": {"Vzz_1e21_V_per_m2": 2.92, "asymmetry": 0.07, "isotope": "2H", "quadrupole_coupling_size_MHz": 0.202, "highest_NQR_line_MHz": 0.155}, "H8": {"Vzz_1e21_V_per_m2": 2.86, "asymmetry": 0.04, "isotope": "2H", "quadrupole_coupling_size_MHz": 0.198, "highest_NQR_line_MHz": 0.15}, "H9": {"Vzz_1e21_V_per_m2": 2.9, "asymmetry": 0.05, "isotope": "2H", "quadrupole_coupling_size_MHz": 0.2, "highest_NQR_line_MHz": 0.153}, "H10": {"Vzz_1e21_V_per_m2": 2.9, "asymmetry": 0.07, "isotope": "2H", "quadrupole_coupling_size_MHz": 0.201, "highest_NQR_line_MHz": 0.154}, "O": {"Vzz_1e21_V_per_m2": -14.9, "asymmetry": 0.3, "isotope": "17O", "quadrupole_coupling_size_MHz": 9.23, "highest_NQR_line_MHz": 2.72}, "N": {"Vzz_1e21_V_per_m2": -7.08, "asymmetry": 0.3, "Vzz_axis": "at 85° to the line to its nearest atom, an H", "isotope": "14N", "quadrupole_coupling_size_MHz": 3.5, "highest_NQR_line_MHz": 2.89}, "F1": {"Vzz_1e21_V_per_m2": 28.6, "asymmetry": 0.15}, "F2": {"Vzz_1e21_V_per_m2": 29.2, "asymmetry": 0.11}, "F3": {"Vzz_1e21_V_per_m2": 28.8, "asymmetry": 0.15}, "F4": {"Vzz_1e21_V_per_m2": 28.7, "asymmetry": 0.15}, "F5": {"Vzz_1e21_V_per_m2": 29.1, "asymmetry": 0.12}}}, "structure": {"cell": {"a": 12.791, "b": 10.776, "c": 9.611, "beta": 105.52}, "sites": [["C", "4a", 0, 0.0175, 0], ["C", "4a", 0.0754, 0.2962, 0.0525], ["C", "4a", 0.1766, 0.2236, 0.0598], ["C", "4a", 0.1739, 0.1066, 0.9956], ["C", "4a", 0.2084, 0.4296, 0.8137], ["C", "4a", 0.2226, 0.3156, 0.7539], ["C", "4a", 0.278, 0.2731, 0.1281], ["C", "4a", 0.2686, 0.0422, 0.993], ["C", "4a", 0.2624, 0.0783, 0.4139], ["C", "4a", 0.2983, 0.4945, 0.8925], ["C", "4a", 0.3259, 0.2677, 0.7726], ["C", "4a", 0.3728, 0.2091, 0.1322], ["C", "4a", 0.368, 0.0949, 0.0638], ["C", "4a", 0.4028, 0.4498, 0.9099], ["C", "4a", 0.4144, 0.3354, 0.8495], ["H", "4a", 0.0395, 0.2696, 0.1392], ["H", "4a", 0.0141, 0.2807, 0.9505], ["H", "4a", 0.0587, 0.0196, 0.8237], ["H", "4a", 0.0935, 0.3952, 0.0628], ["H", "4a", 0.2104, 0.1452, 0.4487], ["H", "4a", 0.2282, 0.0653, 0.2977], ["H", "4a", 0.2823, 0.3648, 0.1759], ["H", "4a", 0.3427, 0.1189, 0.4305], ["H", "4a", 0.4506, 0.2499, 0.1856], ["H", "4a", 0.442, 0.0456, 0.0643], ["O", "4a", 0.0093, 0.0385, 0.1284], ["N", "4a", 0.0724, 0.0503, 0.9276], ["F", "4a", 0.0125, 0.2153, 0.3705], ["F", "4a", 0.1086, 0.4741, 0.7975], ["F", "4a", 0.1368, 0.2507, 0.6814], ["F", "4a", 0.2824, 0.3969, 0.4509], ["F", "4a", 0.3395, 0.1564, 0.7207]], "relaxed_in": "r²SCAN+rVV10", "starting_structure": "a measured one from the Crystallography Open Database"}, "ground_state": {"method": "r²SCAN+rVV10", "program": "dft", "energy_above_hull_meV_per_atom": 331, "magnetic_order": "none"}, "notes_on_the_results": {"notes": ["By Löwdin's projections, N's p orbital along the axis of Vzz holds 1.58 electrons, and the two across it 1.24 each on average. These counts move charge from anions to cations, so they compare only between sites with like neighbours, and to about 0.03 electron. In our tests such counts followed large changes of a gradient, but not always those of about 10%.", "The remaining notes are on the crystal's structure and ground state.", "Its volume ends 9% smaller and its cell's b ends 6% shorter than in the measured structure from which it began. The calculation leaves out thermal and zero-point expansion."]}, "run_times": {"this_property": ["r²SCAN+rVV10 single point with electric field gradients (64 atoms, 75 k-points): 42 s on 16 vCPUs (Intel Xeon).", "r²SCAN+rVV10 single point (64 atoms, 75 k-points): 38 s on 16 vCPUs (AMD EPYC).", "Together these used 21 vCPU-minutes."]}}